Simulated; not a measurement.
{"formula": "SrCo3(PO4)3", "space_group": "Imma", "property": "band gap and magnetic moments under pressure", "method": {"name": "r²SCAN+U (U = 2.3 eV on Co), from cells of slightly less and more volume with the shape and atoms relaxed, at 0 K", "program": "dft", "known_error": "In our tests of r²SCAN on nine mostly stiff crystals without moments, the gap's dE/d ln V was on average 1.0 eV from the measured one and its dE/dP 7 meV per GPa, though a soft crystal's error per GPa can be many times that, and those tests say nothing of a magnet's slopes."}, "notes": ["The remaining notes are on the crystal's structure and ground state.", "In our tests on oxides, the gap in r²SCAN with a U missed measured ones by 0.5 eV on average, and was about as often too wide as too narrow.", "r²SCAN+U can choose the wrong magnetic order, or give one to a crystal that really has none."], "values": {"gap_slope_with_pressure_meV_per_GPa": -14.6, "gap_slope_with_log_volume_eV": 1.71, "least_direct_gap_slope_with_log_volume_eV": 1.7, "log_moment_slope_with_log_volume": 0.08, "hydrostatic_bulk_modulus_GPa": 117}, "structure": {"cell": {"a": 10.361, "b": 13.278, "c": 6.549}, "sites": [["Sr", "4e", 0, 0.25, 0.4054], ["Co", "4a", 0, 0, 0], ["Co", "8g", 0.25, 0.6328, 0.25], ["P", "4e", 0, 0.25, 0.914], ["P", "8g", 0.25, 0.072, 0.25], ["O", "8h", 0, 0.1564, 0.0501], ["O", "8i", 0.1177, 0.25, 0.7676], ["O", "16j", 0.1385, 0.0052, 0.798], ["O", "16j", 0.209, 0.1354, 0.4322]], "relaxed_in": "r²SCAN+U (U = 2.3 eV on Co)", "starting_structure": "a guess, made by putting other elements into another crystal's structure, and relaxing or resizing it with learned potentials"}, "ground_state": {"method": "r²SCAN+U", "program": "dft", "energy_above_hull_meV_per_atom": 0, "band_gap_eV": 0.54, "magnetic_order": "antiferromagnetic", "kind_of_order_is_decided_in_this_method": false}, "notes_on_the_results": {"notes": ["With 2% less and more volume (steps of 0.02 in ln V), and the shape and atoms relaxed, in the same magnetic order, the pressure changes by +2.45 and −2.23 GPa, which is a bulk modulus of 117 GPa. Each 1% of volume changes a by 0.27%, b by 0.35% and c by 0.38%.", "The r²SCAN+U gap changes by −36 meV when squeezed and by +33 meV when stretched, so dE/d ln V is 1.71 eV and dE/dP is −14.6 meV per GPa.", "The gap stays direct, so the least direct gap has nearly the same slope.", "The integral of the spin density's size, which is 0.50 μB per atom, changes by −0.18% when squeezed and by +0.15% when stretched, so d ln m/d ln V is 0.08."]}, "run_times": {"this_property": ["r²SCAN+U relaxation in a fixed cell, 6 runs (76 atoms, 54 k-points, spin-polarised): from 70 s (4 steps) to 3.7 min (5 steps) on 16 vCPUs, summing to 14 min.", "r²SCAN+U single point with band energies, 3 runs (76 atoms, 54 k-points, bands at 20 k-points, spin-polarised): 60 s to 2.5 min each on 16 vCPUs, summing to 5.3 min.", "Together these used 5.1 vCPU-hours."]}}